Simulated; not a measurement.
{"property": "XPS core-level shifts at a defect", "host": "bulk 2H-MoS₂", "formula": "MoS2", "space_group": "P6_3/mmc", "defect": "N on a site of S", "symbol": "N_S(-1)", "charge": -1, "series": ["Core-level shifts of the host's atoms around a guest on a site of S in bulk 2H-MoS₂"], "method": "Every value is calculated by DFT, and not measured, in the plane-wave PAW program VASP 6.6.1. The cell has 120 sites, on the measured lattice (Physical Review B 65, 0921051, 2002), with one mean-value k-point, a cutoff of 410 eV and the PAW files Mo_sv, N and S_GW. The start is the lowest state of this charge in an earlier search of many sites, shapes and spins, in r²SCAN and HSE06. Its relaxation is in the meta-GGA r²SCAN, as a closed shell. That state's bonds, charges and core levels are used to choose at most three atoms, within 5.5 Å of the defect. On that structure, r²SCAN, the screened hybrid HSE06 and the GGA PBEsol give each one's binding energy as the difference of two total energies (ΔSCF), without and with a whole core hole. Its electron leaves the cell, the valence electrons relax, and the atoms and the other core electrons are held. The hole has no spin, and there is no spin–orbit coupling. Such an energy holds a constant of the PAW file, so only its shift is given, from a reference in the same supercell. Our own code aligns each cell with the perfect one by its far atoms' core levels, and takes out the potential of a charged defect's images, as Kumagai and Oba's point charges (Phys. Rev. B 89, 195205) in the crystal's calculated static permittivity. Bader charges are from critic2, with the smooth valence density summed in the whole density's basins, so they can differ from all-electron ones. The warm-ups start from neutral atoms' density, which in a charged cell draws a harmless warning from VASP's mixer (BRMIX).", "definitions": "A positive shift is to a higher binding energy. It's that between two peaks of one sample, with one Fermi level, in the limit of few defects. A defect that moves the Fermi level also moves all the peaks together, which isn't counted. A charged defect's own potential is counted, with no screening by free carriers or by a nearby defect of the other sign. The initial-state part is from the Kohn–Sham core level in the ground state, and the screening part is the rest, which is negative where the electrons screen the hole better than at the reference. The final state is the one that an SCF with a closed shell reached, and there are no satellites, widths or intensities. Few atoms lie beside a dilute defect, so a shift doesn't show that its peak could be seen. A small v is a vacancy.", "lab_check": "This method missed its lab check, whose mark was a mean miss of 25%. On 36 shifts of a host's atom with one or two known bonds changed, r²SCAN's mean miss was 0.63 eV, or 56% of the measured shifts' mean size (59% in HSE06 and 52% in PBEsol). Of the 34 that were measured at 0.3 eV or more, it gave 33 the right sign and 1 almost no shift, but it gave the smaller shift of Si–H in silicon the wrong sign. All are lines of O, C, Si, Ge or As, so no metal's line was checked, and none was measured at a lone defect in a bulk crystal. They are of the same bond at a surface, at an interface or in a film, where its strain, screening and charge differ. Our shift was too large in 13 of the 14 where our defect was charged (mostly O–H), and too small in 15 of the 22 where it was neutral. On 6 shifts between two forms of a guest, mostly in heavily doped or implanted samples, r²SCAN's mean miss was 2.55 eV (89%), with every sign right. Most of that miss is from two shifts in SiO₂ between forms of opposite charge, which it made about 2.5 times too large.", "known_error": "In our tests in r²SCAN, a cell about twice as large moved 35 shifts at 16 charged defects by a mean 0.02 eV (1.5% of their mean size) and at most 0.08, and 12 shifts at 6 neutral ones by a mean 0.04 eV (6%) and at most 0.15, at a deep defect in silicon. A cutoff of 600 eV with harder PAW files for the light elements moved 20 shifts by a mean 0.01 eV (0.7%). Like atoms' core levels in the perfect cells differ by up to 0.04 eV, and mostly by under 0.01, so a shift of under 0.1 eV means little. Searching 61 defects again, with three times the random moves, found a lower state at 7 of their 183 stable charges (4%).", "notes": ["N's own line isn't given, as this defect is the reference for N's other forms in this crystal.", "In our test on one pair of gas molecules, the frozen core of this PAW file for Mo made the Mo 3d shift 7% larger than all-electron ΔSCF's in PySCF.", "In our tests on a few gas molecules, the frozen core of this PAW file for S made S 2p shifts about 6% larger than all-electron ΔSCF's in PySCF."], "lines": [{"line": "Mo 3d", "atom": "Mo2", "which": "the Mo whose bonds the defect changes most, or one of several such, which is on or near a site of its own, 2.0 Å from the nearest part of the defect", "neighbours_in_r²SCAN": "1 N at 2.02 Å and 5 S at 2.41 to 2.42 Å", "Bader_charge_in_r²SCAN_e": 1.39, "against": "the line of Mo in the perfect crystal", "shift_eV": {"r²SCAN": -0.38, "HSE06": -0.38, "PBEsol": -0.37}, "agreement_between_methods": "The three methods agree on the sign. They span 0.01 eV, or 3% of their mean size.", "parts_in_r²SCAN_eV": {"initial_state": -0.41, "screening": 0.03}, "alignment_and_images_included_in_r²SCAN_eV": -0.31, "reference_sites_in_r²SCAN": [{"neighbours": "6 S at 2.40 Å", "Bader_charge_e": 1.26}]}, {"line": "S 2p", "atom": "S5", "which": "of the S at and around the defect, the one with the largest initial-state shift, which is on or near a site of its own, 2.7 Å from the nearest part of the defect", "neighbours_in_r²SCAN": "3 Mo at 2.41 Å and 1 N at 2.74 Å", "Bader_charge_in_r²SCAN_e": -0.62, "against": "the line of S in the perfect crystal", "shift_eV": {"r²SCAN": -0.59, "HSE06": -0.6, "PBEsol": -0.56}, "agreement_between_methods": "The three methods agree on the sign. They span 0.04 eV, or 7% of their mean size.", "parts_in_r²SCAN_eV": {"initial_state": -0.55, "screening": -0.04}, "alignment_and_images_included_in_r²SCAN_eV": -0.32, "reference_sites_in_r²SCAN": [{"neighbours": "3 Mo at 2.40 Å", "Bader_charge_e": -0.63}]}], "structure_in_r²SCAN": {"shape": "One N lies 0.54 Å from a 3-fold site of S, with 3 Mo at 2.02 Å.", "largest_force_eV_per_Å": 0.02, "triplet_above_the_closed_shell_at_this_structure_and_k_point_eV": 1.11, "nearest_and_most_shifted_atoms": {"columns": "atom, x, y and z (Å from the defect's middle), Bader charge (e), and initial-state shift (eV; Mo 3d and S 2p) from its own site in the perfect crystal, or for one of the defect's own atoms from its reference", "rows": ["N1 0.000 0.000 0.000 -1.12 –", "Mo2 0.000 -1.725 1.050 +1.39 -0.41", "Mo3 -1.495 0.863 1.049 +1.39 -0.41", "Mo4 1.496 0.863 1.049 +1.39 -0.41", "S5 0.000 0.002 2.735 -0.62 -0.55", "S6 -1.549 -2.694 -0.536 -0.65 -0.49", "S7 1.560 2.688 -0.537 -0.65 -0.48", "S8 -1.559 2.688 -0.538 -0.65 -0.48", "S9 1.549 -2.695 -0.536 -0.65 -0.49", "S10 -3.112 0.005 -0.537 -0.65 -0.49", "S11 3.112 0.005 -0.536 -0.65 -0.49", "Mo12 0.000 3.648 1.011 +1.26 -0.38", "Mo13 -3.160 -1.823 1.013 +1.26 -0.38", "Mo14 3.160 -1.824 1.012 +1.26 -0.38", "S15 -1.579 0.905 -3.586 -0.62 -0.18", "S16 1.582 0.905 -3.585 -0.62 -0.18", "S17 -1.573 -2.735 2.567 -0.65 -0.42"]}, "primitive_cell_Å": ["3.1690 0.0000 0.0000", "-1.5845 2.7444 0.0000", "0.0000 0.0000 12.3240"], "supercell_matrix": [[4, 0, 0], [0, -1, -1], [3, 5, 0]], "nearest_image_Å": 12.7}, "run_times": ["r²SCAN relaxation in VASP, with core levels and a triplet's single point (120 atoms): 518 s on 16 vCPUs (Intel Xeon).", "r²SCAN relaxation of the perfect cell in VASP, with core levels (120 atoms): 295 s on 16 vCPUs (AMD EPYC).", "r²SCAN single point in VASP, and its Bader charges in critic2, 2 runs (120 atoms): 275 to 639 s each on 16 vCPUs (AMD EPYC, Intel Xeon).", "r²SCAN single points without a core hole and with each, in VASP, from a semilocal warm-up, 3 runs (120 atoms): 505 to 1,222 s each on 16 vCPUs (AMD EPYC, Intel Xeon).", "HSE06 single point without a core hole, in VASP, from a semilocal warm-up, 2 runs (120 atoms): 1,136 to 1,310 s each on 16 vCPUs (AMD EPYC).", "HSE06 single point with a core hole, in VASP, from a semilocal warm-up, 4 runs (120 atoms): 830 to 1,817 s each on 16 vCPUs (AMD EPYC, Intel Xeon).", "PBEsol single points without a core hole and with each, in VASP, from a semilocal warm-up, 3 runs (120 atoms): 191 to 425 s each on 16 vCPUs (AMD EPYC, Intel Xeon).", "PBEsol single point without a core hole, in VASP, from a semilocal warm-up (120 atoms): 118 s on 16 vCPUs (AMD EPYC)."]}